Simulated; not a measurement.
{"formula": "MnNiRh4Ga2", "space_group": "P4/mmm", "property": "relaxed structure and formation energy", "method": {"name": "r²SCAN", "program": "dft", "known_error": "On magnetic metals in our tests, it missed measured formation enthalpies by 0.08 eV per atom and volumes by 2% on average. Its competing phases and elements may have used any of our builds. Put on one zero, their energies agreed within 0.13 meV per atom in nine of ten, but about one magnetic run in fifty ended in another state."}, "notes": ["A learned potential took the relaxation's first steps, and DFT finished it. No distortion of lower symmetry was looked for, except any that an order of spins or orbitals brings, so the crystal may be unstable against one.", "The hull is built from a list of measured and predicted phases of these elements, in the same method. Most of those were relaxed by a learned potential and then loosely by DFT, which in a few left the potential's cell as it was.", "In our tests the cohesive energies of 22 transition metals missed by 0.4 eV per atom on average, and a compound carries its elements' errors in proportion.", "The states at the Fermi level are averaged over about 0.1 eV.", "A label such as Ga1 counts that element's sites, in the structure's order.", "Our list of phases has no other structure of this formula, so none was compared.", "r²SCAN can give a metal moments that are too large, or that the real one lacks, and can choose the wrong order."], "structure": {"cell": {"a": 4.226, "c": 5.973}, "sites": [["Mn", "1a", 0, 0, 0], ["Ni", "1d", 0.5, 0.5, 0.5], ["Rh", "4i", 0, 0.5, 0.2563], ["Ga", "1b", 0, 0, 0.5], ["Ga", "1c", 0.5, 0.5, 0]], "relaxed_in": "r²SCAN", "before_relaxation": {"source": "a calculated one from the Open Quantum Materials Database", "space_group": "P4/mmm", "cell": {"a": 4.237, "c": 6.007}, "sites": [["Mn", "1a", 0, 0, 0], ["Ni", "1d", 0.5, 0.5, 0.5], ["Rh", "4i", 0, 0.5, 0.2482], ["Ga", "1b", 0, 0, 0.5], ["Ga", "1c", 0.5, 0.5, 0]]}}, "values": {"formation_energy_eV_per_atom": -0.56, "energy_above_hull_meV_per_atom": 0, "cohesive_energy_eV_per_atom": 4.97, "band_gap_eV": 0.0, "states_at_fermi_level_per_eV_per_atom": 0.28, "unenhanced_sommerfeld_coefficient_mJ_per_K2_per_mol_of_atoms": 0.66, "density_g_per_cm3": 10.35, "volume_Å3_per_atom": 13.33, "magnetic_order": "ferromagnetic", "kind_of_order_is_decided_in_this_method": true, "net_moment_μB_per_formula_unit": 6.94, "dimensions_of_bonding": 3, "is_polar": false, "nearest_neighbours_Å": {"Ni–Rh": 2.57, "Rh–Ga": 2.57, "Mn–Rh": 2.61}, "neighbours": {"Mn": "8 Rh at 2.61 Å and 6 Ga at 2.99 Å", "Ni": "8 Rh at 2.57 Å and 6 Ga at 2.99 Å", "Rh": "2 Ni at 2.57 Å, 4 Ga (2 at 2.57 and 2 at 2.61 Å), 2 Mn at 2.61 Å and 6 Rh (1 at 2.91, 4 at 2.99 and 1 at 3.06 Å)", "Ga1": "8 Rh at 2.57 Å, 2 Mn at 2.99 Å and 4 Ni at 2.99 Å", "Ga2": "8 Rh at 2.61 Å, 2 Ni at 2.99 Å and 4 Mn at 2.99 Å"}, "lowest_mixture_of_other_formulas": [{"formula": "MnRh3Ga2", "space_group": "P-3m1", "share_of_atoms": 0.75, "formation_energy_eV_per_atom": -0.729, "structure_is_by_analogy": true}, {"formula": "Ni4Rh", "space_group": "I4/m", "share_of_atoms": 0.156, "formation_energy_eV_per_atom": -0.002, "structure_is_from": "Alexandria"}, {"formula": "Rh", "share_of_atoms": 0.094}], "energy_above_that_mixture_meV_per_atom": -12}, "notes_on_the_results": {"notes": ["The formation energy is relative to antiferromagnetic δ-Mn (lower in r²SCAN than its usual form), ferromagnetic fcc Ni, fcc Rh and α-Ga.", "Its electrons could fill whole bands, but these overlap the next by at least 1.41 eV."]}, "run_times": {"relaxation_and_ground_state": ["The learned potential PET-OMat, first guess at the structure, which DFT may not use (8 atoms): 8 s on 4 vCPUs (AMD EPYC).", "r²SCAN single point, 10 runs (spin-polarised): from 10 s (8 atoms, 96 k-points) to 39 s (16 atoms, 196 k-points, light settings) on 4 vCPUs (AMD EPYC), summing to 3.9 min.", "r²SCAN single point, 4 runs (spin-polarised): from 21 s (16 atoms, 250 k-points, light settings) to 71 s (32 atoms, 128 k-points, light settings) on 16 vCPUs (AMD EPYC), summing to 2.5 min.", "r²SCAN relaxation, 2 runs (spin-polarised): 14 s (8 atoms, 392 k-points, 5 steps) and 38 s (16 atoms, 225 k-points, 4 steps) on 16 vCPUs (AMD EPYC).", "r²SCAN single point with band energies (8 atoms, 810 k-points, bands at 207 k-points, spin-polarised): 14 s on 16 vCPUs (AMD EPYC).", "Together these used 74 vCPU-minutes."]}}